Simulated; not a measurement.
{"formula": "GdPt2", "space_group": "Fd-3m", "property": "relaxed structure and ground state", "method": {"name": "r²SCAN+D3", "program": "dft", "in_general": "The crystal is relaxed with density functional theory in a plane-wave PAW code, using r²SCAN+D3, with spin. That is r²SCAN, a meta-GGA functional, with the D3(BJ) correction for dispersion forces. DFT starts from a learned potential's guess (PET-MAD or PET-OMat) where that lies near the starting structure, and from the starting structure too where the guess goes far. A few collinear magnetic orders are tried wherever a moment survives, and the relaxation keeps the starting symmetry unless such an order lowers it. All this is at 0 K, for perfectly ordered crystals, without zero-point energy, spin–orbit coupling or a Hubbard U. D3 adds an attraction between pairs of atoms, whose strength goes by their elements and their numbers of neighbours. It is used with Becke–Johnson damping and without its three-body term. D4 has one, but its pair terms differ too, since they depend on charges and have other fitted numbers. In the binding between layers, chains or molecules, that difference outweighed the triples in about half of 38 crystals that we compared. For some elements the pairs' strength can change abruptly with the number of neighbours, which put steps of up to 75 meV per atom in the energies of their measured crystals as we scaled the cells. Such steps turned up with Cr, Mn, Fe, Co, Ni, Ge, Mo, Tc, Ru, Pd, In, Sn, W, Re, Tl and Pb, though seldom with some of them."}, "caution": "Some of these results are doubtful; see the notes after them.", "structure": {"origin_choice": 2, "cell": {"a": 7.636}, "sites": [["Gd", "8a", 0.125, 0.125, 0.125], ["Pt", "16d", 0.5, 0.5, 0.5]], "relaxed_in": "r²SCAN+D3", "starting_structure": "a measured one from the Crystallography Open Database", "before_relaxation": {"space_group": "Fd-3m", "origin_choice": 2, "cell": {"a": 7.634}, "sites": [["Gd", "8a", 0.125, 0.125, 0.125], ["Pt", "16d", 0.5, 0.5, 0.5]]}}, "values": {"volume_Å3_per_atom": 18.55, "density_g_per_cm3": 16.33, "formation_energy_eV_per_atom": -1.153, "band_gap_eV": 0.0, "magnetic_order": "ferromagnetic", "net_spin_moment_μB_per_formula_unit": 7.13, "largest_atomic_spin_moment_μB": 7.1}, "measured": ["Measured at an unlisted temperature: a = 7.634 Å (Journal of Physics F 6, 1125, 1976; COD 1522996). The relaxed volume is 0.1% larger."], "notes_on_the_results": {"notes": ["Relaxed GdPt₂: space group Fd-3m, 6 atoms in the primitive cell, 18.55 Å³ per atom, 16.33 g/cm³", "Neighbours: Gd has 12 Pt at 3.17 Å and 4 Gd at 3.31 Å. Pt has 6 Pt at 2.70 Å and 6 Gd at 3.17 Å [icosahedron].", "Formation energy: −1.153 eV per atom, from ferromagnetic hcp Gd (space group P6_3/mmc) and fcc Pt (space group Fm-3m).", "Magnetism: undecided, since the lowest states are too close to rank with confidence. One has opposed spins and no net moment, and the results here are for another, which is ferromagnetic, with a net moment of 7.13 μB per formula unit (μ₀M = 1.494 T). The moments within atomic spheres, whose radii are about 0.4 of each atom's shortest bond and so grow with it, are Gd 7.10, Pt −0.06 μB.", "This is the lowest state found from five collinear starts. On the structure relaxed from parallel spins, rougher runs with fewer k-points give the states these energies in meV per Gd, by the share of Gd–Gd pairs that are opposed: parallel, 0; 3/4 at 3.31 Å, +4.0; 1/4 at 3.31 Å, +5.1; half at 3.31 Å, +6.6; all at 3.31 Å, +11.8. With the full k-points, and relaxed only where that promised a gain, the best other state lies 1.0 meV per Gd higher.", "Band gap (r²SCAN+D3): none, so it is a metal. The density of states at the Fermi level, averaged over about 0.1 eV, is 0.47 per eV per atom. Its spin polarisation is 15%, in favour of the majority spin."]}, "run_times": {"this_calculation": ["r²SCAN+D3 single point, 7 runs (6 atoms, spin-polarised): from 5 s (7×7×7 k-mesh, light settings) to 20 s (1,024 k-points) on 4 vCPUs, summing to 63 s.", "r²SCAN+D3 single point, 4 runs (12 atoms, spin-polarised): from 12 s (256 k-points, light settings) to 20 s (512 k-points) on 16 vCPUs, summing to 60 s.", "r²SCAN+D3 relaxation (6 atoms, 7×7×7 k-mesh, spin-polarised, 5 steps): 9 s on 4 vCPUs (AMD EPYC).", "r²SCAN+D3 single point with band energies (6 atoms, 1,024 k-points, bands at 72 k-points, spin-polarised): 30 s on 4 vCPUs (Intel Xeon).", "s-dftd3, D3 dispersion energies at several volumes (6 atoms): 1 s on 4 vCPUs (AMD EPYC).", "Together these used 23 vCPU-minutes."]}}